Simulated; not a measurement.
{"film": "amorphous Ga–Zn oxide (Ga:Zn = 1:2)", "defect": "an oxygen vacancy", "method": "Plane-wave PAW DFT in VASP 6.6.1, with the potentials In_d, Ga_d_GW, Zn, O and H, at 450 eV, in a periodic amorphous cell of about 72 metal atoms, made self-consistent at the one k-point (¼, ¼, ¼). Each run begins with a rough one in PBEsol, which in a charged cell gives a BRMIX warning, as it starts from neutral atoms. Every run is a single point at a structure that r²SCAN relaxed in our DFT code, in a cell that a learned potential had quenched. A defect's structure is a minimum from a search about one site. It needn't be the lowest there, nor its charge the stable one. The cell has one defect for about 100 O, and a uniform background cancels any charge. Its O are matched to the perfect film's by the least movement, which also names any vacant site, and a distance from the defect is from the nearest of that site and its H. r²SCAN and LAK are meta-GGAs, and HSE06 is a screened hybrid. A quadrupole coupling, as NMR sees it, is C_Q = eQV_zz/h, where V_zz is the largest principal value in size of the electric field gradient at the nucleus, with the atoms at rest and no spin. η is that tensor's asymmetry, from 0 to 1, and near 1 the sign of C_Q means little. Q is 2.85783 for ²H, −25.58 for ¹⁷O, 772 for ¹¹⁵In, 107 for ⁷¹Ga and 122 for ⁶⁷Zn, in mb (Pyykkö, Mol. Phys. 116, 1328, 2018), the last good to 8%. The cores are frozen, so their polarisation is left out. The atoms described are any H, any hydroxyl's O, the nearest metal to any H on metal and, where electrons are trapped, the nearby metal or pair of metals whose spheres gain most s electrons in r²SCAN. Beside an H, those must also match the metals that hold the electrons in our DFT code. If that leaves no O or no metal, the most changed one is added, which is that within 4 Å whose 1s level the defect moves most, up or down. In, Ga and Zn count as bonded to O within 2.65, 2.35 and 2.5 Å, and to H within 2.45, 2.2 and 2.25, and H to O within 1.3.", "film's_making": "The film is modelled by 7 cubic, periodic and stoichiometric cells of 156 atoms, with no surface and no hydrogen of their own. A learned potential cooled each from a melt, at 30 K/ps from 1,900 to 700 K, at no pressure. Most compositions were cooled more slowly, but those like this one then tend to crystallise. 1 more of this film's cells was dropped for beginning to crystallise. r²SCAN relaxed the cells to zero pressure, though a cube keeps a shear stress of about 1 GPa, and aged them: it put a vacancy (neutral, and +2) or a proton at each O, or a hydride beside each metal atom, relaxed, undid that and relaxed again, and kept any form that was over 0.04 eV lower with no O–O or metal–metal bond. A wider search can still find lower ones. A sputtered or ALD film isn't made so, and its structure may differ.", "known_errors": "Against PySCF's r²SCAN with all electrons in 11 small molecules, the gradients at In, Ga and Zn were on average 10 to 12% too small with the usual potentials, and 2 to 4% with semicore ones, which free the next s and p shells. With either they were about 4% too small at O, and 3% too large at H. In four cells of amorphous InGaZnO₄, semicore potentials raised In's by 10%, Ga's by 9% and Zn's by 4%. No value here is corrected for that. In five defects' cells with the usual potentials, a cutoff of 600 eV or four k-points moved an element's in r²SCAN by under 1% on average. No larger cell was tried, and no second code has repeated a film.", "lab_check": "Against seven measured couplings of Zn, Ga and O in crystalline oxides and hydroxides, r²SCAN's median miss was 20%, which misses our bar of 15%, LAK's 20% and HSE06's 18%. r²SCAN's were 20 to 26% too small at three Ga, 43% at the one Zn, and up to 17% too large at three O. With semicore potentials, which we tried afterwards, its median miss was 18%. We found none at In or H, or in a film.", "series": "Quadrupole couplings: oxygen vacancies in amorphous Ga–Zn oxide (Ga:Zn = 1:2)", "cell": {"name": "cell 2, site 134", "atoms_with_no_defect": "Ga24 Zn48 O84", "side_Å": 12.45, "film's_density_g/cm³": 5.14}, "charge": "+2", "metals_about_the_vacant_site_in_the_perfect_film": "Zn4", "atoms_within_4_Å_of_the_defect_or_described_below,_by_their_numbers_in_this_cell,_xyz_in_Å": "the vacant site: 0.00 0.00 0.00; Zn 24: 0.97 1.84 0.40; O 136: 0.26 -1.94 1.20; O 111: -0.64 1.58 1.59; Zn 63: 0.48 -2.18 -0.75; Zn 46: -1.47 1.85 -0.82; O 82: 2.00 1.36 -1.27; Zn 64: 1.55 -0.90 2.24; O 74: -0.57 -1.78 -2.35; Ga 1: 2.92 -0.19 -0.81; O 105: -0.71 1.57 -2.59; O 137: 2.98 -0.70 0.97; O 78: 2.22 -1.61 -1.75; O 103: -0.32 3.28 -0.23; Zn 66: -1.59 -2.42 1.67; Zn 48: -1.44 -0.17 -3.09; O 114: 1.44 0.84 3.18; Ga 7: -0.35 1.27 3.43; O 127: -3.29 1.62 -0.47; Zn 35: 1.24 1.55 -3.12; O 144: 2.62 2.58 0.99; Ga 5: -0.90 3.48 1.56; O 109: -3.19 -1.33 1.90", "about_this_form": ["The film doesn't go back once this defect is undone, so its changes include a lasting rearrangement."], "nuclei": [{"nucleus": "¹⁷O of atom 82", "is": "the most changed O within 4 Å", "neighbours_(and_how_many_O_each_metal_has)": "Ga at 1.86 Å (4 O), Zn at 2.01 Å (4 O), Zn at 2.01 Å (4 O), Zn at 2.18 Å (4 O)", "from_the_defect_Å": 2.73, "in_the_perfect_film": "Ga at 1.87 Å (4 O), Zn at 1.98 Å (4 O), Zn at 2.00 Å (4 O), Zn at 2.09 Å (4 O)", "moved_from_there_Å": 0.32, "in_the_perfect_film_in_r²SCAN": {"C_Q_MHz": -3.2, "η": 0.5}, "C_Q_MHz": {"r²SCAN": 2.69, "LAK": 2.62, "HSE06": 2.76}, "η": {"r²SCAN": 0.93, "LAK": 0.89, "HSE06": 0.97}}, {"nucleus": "⁶⁷Zn of atom 46", "is": "the most changed metal within 4 Å", "neighbours": "O at 1.86, 1.92 and 1.95 Å; nearest metal Zn at 2.73 Å", "from_the_defect_Å": 2.51, "in_the_perfect_film": "O at 1.91, 1.95, 2.02 and 2.07 Å; nearest metal Zn at 2.65 Å", "moved_from_there_Å": 0.61, "in_the_perfect_film_in_r²SCAN": {"C_Q_MHz": -20.4, "η": 0.73}, "C_Q_MHz": {"r²SCAN": 47.5, "LAK": 48.3, "HSE06": 48.2}, "η": {"r²SCAN": 0.44, "LAK": 0.43, "HSE06": 0.47}}], "other_atoms_within_4_Å": {"columns": "the atom (and its neighbours), its distance from the defect in Å, C_Q in MHz in the perfect film in r²SCAN, the same here in r²SCAN, LAK and HSE06, and η here in r²SCAN", "rows": ["Zn 24 (4 O) 2.12 -25.7 22.8 23.2 23.5 0.90", "O 136 (Zn4) 2.30 1.88 -2.26 -2.15 -2.31 0.77", "O 111 (Ga2Zn) 2.34 5.26 3.06 2.89 3.18 0.59", "Zn 63 (4 O) 2.36 25.6 24.3 24.8 24.8 0.83", "Zn 64 (4 O) 2.87 13.1 21.0 21.4 21.5 0.40", "O 74 (Zn4) 3.01 2.05 3.01 2.83 3.13 0.83", "Ga 1 (4 O) 3.03 7.6 7.9 7.9 8.1 0.84", "O 105 (Zn4) 3.11 -2.51 -2.29 -2.28 -2.32 0.92", "O 137 (GaZn2) 3.21 5.01 4.95 4.65 5.12 0.62", "O 78 (GaZn3) 3.25 -3.37 3.05 2.93 3.09 0.70", "O 103 (GaZn3) 3.30 3.34 1.78 1.66 1.86 0.39", "Zn 66 (4 O) 3.34 -10.7 17.8 18.1 18.1 0.72", "Zn 48 (4 O) 3.41 16.8 18.2 18.5 18.5 0.76", "O 114 (Ga2Zn2, was GaZn2) 3.59 2.80 2.84 2.69 2.92 0.78", "Ga 7 (4 O) 3.68 -9.3 18.5 18.4 19.2 0.25", "O 127 (GaZn2) 3.70 5.92 6.27 5.93 6.45 0.54", "Zn 35 (4 O) 3.70 -5.9 8.5 8.7 8.8 0.28", "O 144 (GaZn2) 3.81 5.13 5.24 4.90 5.44 0.87", "Ga 5 (4 O) 3.92 18.8 22.1 22.2 22.9 0.26", "O 109 (GaZn3, was GaZn2) 3.94 3.76 -2.67 -2.60 -2.79 0.83"]}, "run_times": ["r²SCAN ground state, with core levels and field gradients, in VASP, 2 runs (155 to 156 atoms): 423 to 499 s each on 16 vCPUs (Intel Xeon).", "LAK ground state, with core levels and field gradients, in VASP (155 atoms): 359 s on 16 vCPUs (Intel Xeon).", "HSE06 ground state, with core levels and field gradients, in VASP (155 atoms): 3,482 s on 16 vCPUs (AMD EPYC)."]}